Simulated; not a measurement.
{"series": "Ar through openings in graphene", "what_changes": "the opening", "about": "These values are gathered from the members' own records, and the series may have further members that aren't given here. A pair of members is compared in the methods that have both. The methods disagree on it if two put it in opposite orders, each by more than any stated margin, and it's otherwise too close to tell if one is within that margin. Signs are counted likewise. A percentage is null where the mean size is within the margin. Agreement between methods doesn't show that they're right.", "quantities": [{"quantity": "the highest saddle on the lowest way through that was found, over the free gas and the empty sheet (negative where it's no barrier to a molecule that comes from the gas), in eV", "methods_and_checks": ["Plane-wave PAW DFT in VASP 6.6.1, on a neutral, free-standing sheet. r²SCAN+rVV10 (in TaS₂ and NbS₂, rev-vdW-DF2) relaxed the minima and paths, which the learned potential PET-MAD-S 1.6 proposed, and the other functionals are single points at its structures. Energies are static, with no zero-point terms. This kind missed four of its five marks against measurements, in r²SCAN+rVV10, one of them only for want of two rates. The barriers out of bilayer silica's cage for Ar, Kr and Xe are 1% under, 11% over and 22% over those that we infer from release temperatures on Ru (Zhong et al., Adv. Funct. Mater. 29, 1806583), so their rise from Ar to Xe is 57% too steep. Ten wells on graphene are 19% deeper in all than values scaled from graphite's, and neon's twice as deep. Three wells' heights are within 4%. Of twelve measured limits on rates through perfect sheets, ten are met, and for two we have no rate. We found no measured barrier for a known vacancy, boundary or hole, so those are unchecked. The search can miss a lower path or minimum. Eight random cases were searched again, harder and from another seed: seven gave the same within 2 meV, and one a top 16% higher. In cells 1.8 times as large, three cases on graphene and h-BN had tops and wells within 7%. The other functionals are at the main one's lattice constant, so part of their spread is strain. In graphene and h-BN, RPBE gains about 0.8 eV for each Å by which the sheet's bonds lengthen in all, which can be most of a low barrier, and rev-vdW-DF2 a third of that. On the chalcogenides that turns the relaxations' noise into up to 0.01 eV, or all of helium's well. "], "members": [{"member": "a 21.8° tilt boundary of pentagons and heptagons", "r²SCAN+rVV10": 15.27, "HSE06+D3(BJ)": 15.73, "rev-vdW-DF2": 14.55, "RPBE+D3(0)": 14.63}, {"member": "a Stone–Wales defect", "r²SCAN+rVV10": 14.22, "HSE06+D3(BJ)": 14.63, "rev-vdW-DF2": 13.65, "RPBE+D3(0)": 14.04}, {"member": "no defect", "r²SCAN+rVV10": 18.95, "HSE06+D3(BJ)": 19.61, "rev-vdW-DF2": 17.93, "RPBE+D3(0)": 17.87}, {"member": "a single C vacancy", "r²SCAN+rVV10": 9.07, "HSE06+D3(BJ)": 9.27, "rev-vdW-DF2": 8.73, "RPBE+D3(0)": 9.16}, {"member": "a divacancy", "note": "The top isn't a saddle, but the lowest point nearby at which the states of 0 and 2 μB cross in r²SCAN+rVV10, so this path changes its total spin there, and no rate is given. Only those two were calculated there. Each functional's energy is the mean of the two, with the weights at which r²SCAN+rVV10's forces cancel, and the top's moments, gaps and charge are those of the state of 2 μB. ", "r²SCAN+rVV10": 7.22, "HSE06+D3(BJ)": 7.59, "rev-vdW-DF2": 7.44, "RPBE+D3(0)": 8.0}, {"member": "a divacancy rebuilt as three pentagons and three heptagons", "note": "There is no barrier to give, as no path gave a reliable top."}, {"member": "a divacancy whose 4 rim atoms are replaced by N", "r²SCAN+rVV10": 6.51, "HSE06+D3(BJ)": 6.91, "rev-vdW-DF2": 6.01, "RPBE+D3(0)": 6.28}, {"member": "a divacancy whose 4 rim atoms are replaced by O", "r²SCAN+rVV10": 5.73, "HSE06+D3(BJ)": 5.91, "rev-vdW-DF2": 5.49, "RPBE+D3(0)": 5.77}, {"member": "a divacancy whose 4 rim atoms each carry one H", "r²SCAN+rVV10": 6.3, "HSE06+D3(BJ)": 6.54, "rev-vdW-DF2": 5.83, "RPBE+D3(0)": 5.97}, {"member": "a trivacancy", "note": "In r²SCAN+rVV10 the cell's moment at the top isn't that of the empty sheet and the free gas, so the top and any rate assume that the spin changes freely on the way.", "r²SCAN+rVV10": 4.71, "HSE06+D3(BJ)": 4.65, "rev-vdW-DF2": 4.62, "RPBE+D3(0)": 5.39}, {"member": "a four-atom hole (one C and its three neighbours)", "note": "In r²SCAN+rVV10 the cell's moment at the top isn't that of the empty sheet and the free gas, so the top and any rate assume that the spin changes freely on the way.", "r²SCAN+rVV10": 4.8, "HSE06+D3(BJ)": 4.92, "rev-vdW-DF2": 5.07, "RPBE+D3(0)": 5.87}, {"member": "a six-atom hole (one ring)", "note": "At the top the sheet's bonds are 0.10 Å shorter in all than when it is empty. By a fit across our cases, that alone raises RPBE+D3(0)'s value by about 0.1 eV, as the sheet isn't at its own lattice constant, so the spread here isn't that of the fully relaxed methods.", "r²SCAN+rVV10": 0.37, "HSE06+D3(BJ)": 0.39, "rev-vdW-DF2": 0.47, "RPBE+D3(0)": 0.59}, {"member": "a six-atom hole (one ring) whose 6 rim atoms are replaced by N", "note": "At the top the sheet's bonds are 0.14 Å shorter in all than when it is empty. By a fit across our cases, that alone raises RPBE+D3(0)'s value by about 0.1 eV, as the sheet isn't at its own lattice constant, so the spread here isn't that of the fully relaxed methods.", "r²SCAN+rVV10": 0.66, "HSE06+D3(BJ)": 0.67, "rev-vdW-DF2": 0.74, "RPBE+D3(0)": 0.92}, {"member": "a six-atom hole (one ring) whose 6 rim atoms are replaced by O", "note": "At the top the sheet's bonds are 0.11 Å shorter in all than when it is empty. By a fit across our cases, that alone raises RPBE+D3(0)'s value by about 0.1 eV, as the sheet isn't at its own lattice constant, so the spread here isn't that of the fully relaxed methods.", "r²SCAN+rVV10": 0.33, "HSE06+D3(BJ)": 0.37, "rev-vdW-DF2": 0.41, "RPBE+D3(0)": 0.58}, {"member": "a six-atom hole (one ring) whose 6 rim atoms each carry one H", "r²SCAN+rVV10": 2.18, "HSE06+D3(BJ)": 2.3, "rev-vdW-DF2": 2.09, "RPBE+D3(0)": 2.04}, {"member": "a ten-atom hole (two fused rings) whose 8 rim atoms each carry one H", "note": "At the top the sheet's bonds are 0.41 Å longer in all than when it is empty. By a fit across our cases, that alone lowers RPBE+D3(0)'s value by about 0.3 eV, as the sheet isn't at its own lattice constant, so the spread here isn't that of the fully relaxed methods.", "r²SCAN+rVV10": 0.273, "HSE06+D3(BJ)": 0.397, "rev-vdW-DF2": 0.214, "RPBE+D3(0)": 0.03}, {"member": "a 16-atom hole (four rings, fused as in pyrene) whose 10 rim atoms are replaced by O", "note": "In r²SCAN+rVV10 the path's images show no hump of over 0.02 eV, so no saddle was climbed."}, {"member": "a 16-atom hole (four rings, fused as in pyrene) whose 10 rim atoms each carry one F", "note": "In r²SCAN+rVV10 the top lies under the free gas, so it's a barrier only to a molecule that has settled in a well.", "r²SCAN+rVV10": -0.088, "HSE06+D3(BJ)": -0.02, "rev-vdW-DF2": -0.037, "RPBE+D3(0)": 0.016}], "agreement": {"margin": 0.05, "all methods": {"on_each_member's_sign": {"agree": 14, "disagree": 0}, "on_each_pair's_order": {"agree": 115, "disagree": 1, "too_close_to_tell": 4}}, "HSE06+D3(BJ) against r²SCAN+rVV10": {"on_each_member's_sign": {"agree": 15, "disagree": 0, "too_close_to_tell": 1}, "on_each_pair's_order": {"agree": 117, "disagree": 0, "too_close_to_tell": 3}, "mean_difference": 0.21, "mean_absolute_difference_as_percent_of_the_mean_size": 3.6, "mean_absolute_difference_in_changes_between_members_as_percent_of_their_mean_size": 3.5}, "rev-vdW-DF2 against r²SCAN+rVV10": {"on_each_member's_sign": {"agree": 15, "disagree": 0, "too_close_to_tell": 1}, "on_each_pair's_order": {"agree": 119, "disagree": 0, "too_close_to_tell": 1}, "mean_difference": -0.206, "mean_absolute_difference_as_percent_of_the_mean_size": 5.1, "mean_absolute_difference_in_changes_between_members_as_percent_of_their_mean_size": 6.4}, "RPBE+D3(0) against r²SCAN+rVV10": {"on_each_member's_sign": {"agree": 14, "disagree": 0}, "on_each_pair's_order": {"agree": 117, "disagree": 1}, "mean_difference": 0.0407, "mean_absolute_difference_as_percent_of_the_mean_size": 6.6, "mean_absolute_difference_in_changes_between_members_as_percent_of_their_mean_size": 9.2}}}, {"quantity": "the lowest unbonded minimum that was found at the opening before any hump of the way through, from above, over the free gas and the empty sheet (negative where it binds), in eV", "methods_and_checks": ["Plane-wave PAW DFT in VASP 6.6.1, on a neutral, free-standing sheet. r²SCAN+rVV10 (in TaS₂ and NbS₂, rev-vdW-DF2) relaxed the minima and paths, which the learned potential PET-MAD-S 1.6 proposed, and the other functionals are single points at its structures. Energies are static, with no zero-point terms. This kind missed four of its five marks against measurements, in r²SCAN+rVV10, one of them only for want of two rates. The barriers out of bilayer silica's cage for Ar, Kr and Xe are 1% under, 11% over and 22% over those that we infer from release temperatures on Ru (Zhong et al., Adv. Funct. Mater. 29, 1806583), so their rise from Ar to Xe is 57% too steep. Ten wells on graphene are 19% deeper in all than values scaled from graphite's, and neon's twice as deep. Three wells' heights are within 4%. Of twelve measured limits on rates through perfect sheets, ten are met, and for two we have no rate. We found no measured barrier for a known vacancy, boundary or hole, so those are unchecked. The search can miss a lower path or minimum. Eight random cases were searched again, harder and from another seed: seven gave the same within 2 meV, and one a top 16% higher. In cells 1.8 times as large, three cases on graphene and h-BN had tops and wells within 7%. The other functionals are at the main one's lattice constant, so part of their spread is strain. In graphene and h-BN, RPBE gains about 0.8 eV for each Å by which the sheet's bonds lengthen in all, which can be most of a low barrier, and rev-vdW-DF2 a third of that. On the chalcogenides that turns the relaxations' noise into up to 0.01 eV, or all of helium's well. "], "members": [{"member": "a 21.8° tilt boundary of pentagons and heptagons", "r²SCAN+rVV10": -0.105, "HSE06+D3(BJ)": -0.103, "rev-vdW-DF2": -0.097, "RPBE+D3(0)": -0.082}, {"member": "a Stone–Wales defect", "r²SCAN+rVV10": -0.109, "HSE06+D3(BJ)": -0.104, "rev-vdW-DF2": -0.099, "RPBE+D3(0)": -0.082}, {"member": "no defect", "r²SCAN+rVV10": -0.102, "HSE06+D3(BJ)": -0.1, "rev-vdW-DF2": -0.096, "RPBE+D3(0)": -0.086}, {"member": "a single C vacancy", "r²SCAN+rVV10": -0.101, "HSE06+D3(BJ)": -0.098, "rev-vdW-DF2": -0.092, "RPBE+D3(0)": -0.081}, {"member": "a divacancy", "r²SCAN+rVV10": -0.11, "HSE06+D3(BJ)": -0.101, "rev-vdW-DF2": -0.098, "RPBE+D3(0)": -0.08}, {"member": "a divacancy rebuilt as three pentagons and three heptagons", "r²SCAN+rVV10": -0.103, "HSE06+D3(BJ)": -0.095, "rev-vdW-DF2": -0.093, "RPBE+D3(0)": -0.078}, {"member": "a divacancy whose 4 rim atoms are replaced by N", "r²SCAN+rVV10": -0.131, "HSE06+D3(BJ)": -0.117, "rev-vdW-DF2": -0.117, "RPBE+D3(0)": -0.098}, {"member": "a divacancy whose 4 rim atoms are replaced by O", "r²SCAN+rVV10": -0.124, "HSE06+D3(BJ)": -0.105, "rev-vdW-DF2": -0.111, "RPBE+D3(0)": -0.088}, {"member": "a divacancy whose 4 rim atoms each carry one H", "r²SCAN+rVV10": -0.126, "HSE06+D3(BJ)": -0.12, "rev-vdW-DF2": -0.12, "RPBE+D3(0)": -0.111}, {"member": "a trivacancy", "r²SCAN+rVV10": -0.115, "HSE06+D3(BJ)": -0.103, "rev-vdW-DF2": -0.1, "RPBE+D3(0)": -0.08}, {"member": "a four-atom hole (one C and its three neighbours)", "r²SCAN+rVV10": -0.113, "HSE06+D3(BJ)": -0.095, "rev-vdW-DF2": -0.097, "RPBE+D3(0)": -0.072}, {"member": "a six-atom hole (one ring)", "r²SCAN+rVV10": -0.115, "HSE06+D3(BJ)": -0.12, "rev-vdW-DF2": -0.095, "RPBE+D3(0)": -0.085}, {"member": "a six-atom hole (one ring) whose 6 rim atoms are replaced by N", "r²SCAN+rVV10": -0.152, "HSE06+D3(BJ)": -0.14, "rev-vdW-DF2": -0.136, "RPBE+D3(0)": -0.115}, {"member": "a six-atom hole (one ring) whose 6 rim atoms are replaced by O", "r²SCAN+rVV10": -0.124, "HSE06+D3(BJ)": -0.109, "rev-vdW-DF2": -0.112, "RPBE+D3(0)": -0.094}, {"member": "a six-atom hole (one ring) whose 6 rim atoms each carry one H", "r²SCAN+rVV10": -0.142, "HSE06+D3(BJ)": -0.12, "rev-vdW-DF2": -0.113, "RPBE+D3(0)": -0.114}, {"member": "a ten-atom hole (two fused rings) whose 8 rim atoms each carry one H", "r²SCAN+rVV10": -0.121, "HSE06+D3(BJ)": -0.111, "rev-vdW-DF2": -0.104, "RPBE+D3(0)": -0.117}, {"member": "a 16-atom hole (four rings, fused as in pyrene) whose 10 rim atoms are replaced by O", "r²SCAN+rVV10": -0.08, "HSE06+D3(BJ)": -0.08, "rev-vdW-DF2": -0.074, "RPBE+D3(0)": -0.079}, {"member": "a 16-atom hole (four rings, fused as in pyrene) whose 10 rim atoms each carry one F", "r²SCAN+rVV10": -0.137, "HSE06+D3(BJ)": -0.087, "rev-vdW-DF2": -0.103, "RPBE+D3(0)": -0.073}], "agreement": {"margin": 0.02, "all methods": {"on_each_member's_sign": {"agree": 18, "disagree": 0}, "on_each_pair's_order": {"agree": 17, "disagree": 1, "too_close_to_tell": 135}}, "HSE06+D3(BJ) against r²SCAN+rVV10": {"on_each_member's_sign": {"agree": 18, "disagree": 0}, "on_each_pair's_order": {"agree": 30, "disagree": 1, "too_close_to_tell": 122}, "mean_difference": 0.0112, "mean_absolute_difference_as_percent_of_the_mean_size": 10.0, "mean_absolute_difference_in_changes_between_members_as_percent_of_their_mean_size": null}, "rev-vdW-DF2 against r²SCAN+rVV10": {"on_each_member's_sign": {"agree": 18, "disagree": 0}, "on_each_pair's_order": {"agree": 35, "disagree": 0, "too_close_to_tell": 118}, "mean_difference": 0.0141, "mean_absolute_difference_as_percent_of_the_mean_size": 12.0, "mean_absolute_difference_in_changes_between_members_as_percent_of_their_mean_size": null}, "RPBE+D3(0) against r²SCAN+rVV10": {"on_each_member's_sign": {"agree": 18, "disagree": 0}, "on_each_pair's_order": {"agree": 28, "disagree": 0, "too_close_to_tell": 125}, "mean_difference": 0.0275, "mean_absolute_difference_as_percent_of_the_mean_size": 23.5, "mean_absolute_difference_in_changes_between_members_as_percent_of_their_mean_size": null}}}]}